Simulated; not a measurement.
{"reaction": "[Cu(H₂O)₄]⁺ + I⁻ ⇌ [CuI(H₂O)₃] + H₂O", "what": "Binding of I⁻, to give Cu(I) with 1 × iodide, at a net charge of 0", "ligand": {"name": "iodide", "as_a_neutral_molecule": "HI", "SMILES_without_its_movable_protons,_and_with_its_donors_numbered": "[I-:1]"}, "about": "An equilibrium in water at 25 °C and infinite dilution, of the sort that decides what wet etches, cleans and polishes dissolve and keep in solution. A complex here has one central atom, and is given in its lowest form found, with whatever number of bound waters that has. Ions and ligands are crossed to fill series, so many of these species would really precipitate, polymerise or react further, or form too slowly to be seen, and none of that is considered.", "series": ["Binding of I⁻, to give M(I) with 1 × iodide, at a net charge of 0", "Binding of L, with a charge of −1, to give Cu(I) with 1 × L, at a net charge of 0", "Binding of I⁻, to give Cu(I) with n × iodide, at a net charge of +1 − n"], "method": {"solvent": "There are two models of the water, both inside a continuum. The fuller one gives each solute 12 explicit outer waters, beyond any that are bound to its centre. The other has no outer waters. The continuum has no hydrogen bonds, and hydrates small or highly charged ions too weakly, so without outer waters a reaction that neutralises charge is often too favourable by many powers of ten.", "structures": "The learned potential OrbMol-v2, with a cheap continuum and corrections from DFT, searched the number of bound waters, the donors, the protons' places, the shape and the conformation. The lowest forms were then relaxed in B3LYP-D4 by PySCF, in C-PCM water with SMD's radii, with def2-SVP on H to F, def2-TZVP on heavier atoms (less the main groups' f functions), and diffuse functions on N, chalcogens and halogens. They were ranked by their free energy in ωB97M-V, the main method, less 8 kJ/mol for each bound water, which is our estimate of its gain from outer waters. The lowest was given outer waters, as were any close second and any likely form with one or two more bound waters, which may last only among outer ones. The lowest of those was then taken, by that method and the potential's vibrations, or by DFT's own where those were in doubt. It's used in every method. The model with no outer waters uses the form from which that cluster was begun, which needn't be its own lowest. Except under its clusters, a species is described below as it is with no outer waters.", "outer_waters": "The learned potential searched about 250 arrangements of the outer waters on that form, and B3LYP-D4 relaxed the whole of the likeliest cluster in which the solute keeps its protons and ligands. Its vibrations are from one-sided differences of DFT's forces, less the potential's estimate of their anharmonic error. A solute X has the chemical potential of X(H₂O)₁₂, less that of (H₂O)₁₂ at a twelfth of the liquid's concentration. One minimum so stands for the liquid's many arrangements. Bound waters may come off as it relaxes, which leaves more than 12 outer ones, and those further ones are subtracted at water's own chemical potential. The solute's conformation isn't searched again among the waters, so it may keep an inner hydrogen bond that they would really open. A free ligand, or an ion with only water's ligands, usually has the mean of two or three independent searches. Any CCSD(T) value with outer waters is ωB97M-V's, plus what CCSD(T) changes in the reaction without them, in which each proton is for this counted as H₃O⁺ less H₂O. There is none if a species has another form among the waters.", "free_energies": "All methods share the terms for nuclear motion: a rigid rotor with B3LYP-D4's unscaled harmonic vibrations, from differences of its forces, with Grimme's free-rotor entropy for modes under about 100 cm⁻¹. Small imaginary wavenumbers, which waters' nearly free turns often give, count as real. The terms include the spin's multiplicity and the symmetry number, which for a complex and its clusters is that of its donors on the nearest ideal polyhedron, halved if it's chiral and its ligand isn't. A linear complex has the whole molecule's, if that is larger. Other forms, conformers and orbital degeneracy aren't counted. Solutes are at 1 mol/L, and water is the pure liquid.", "energies": "Final energies are single points by PySCF, in the def2-TZVPD basis with density fitting, in SMD's continuum of water at 25 °C, with SMD18's radii for Br and I and at least 2 Å for each metal. Elements past Kr have def2's scalar-relativistic core potentials, and there is no other relativity, no spin–orbit coupling and no counterpoise correction. The second continuum is C-PCM, with 1.2 times the van der Waals radii (1.32 Å for H, and at least 2.4 Å for metals) and no surface tensions. The values in a vacuum are on the same structures. There most ions with two or more negative charges don't bind their last electrons, which only the basis holds in. CCSD(T) is a composite estimate of its basis limit in a vacuum, with ωB97M-V's solvation energy added: Hartree–Fock in quadruple zeta, MP2's correlation extrapolated from triple and quadruple zeta (both by PySCF), and Psi4's DLPNO-CCSD(T) less its local MP2 in triple zeta, with its normal cut-offs, but for a tight one on pairs and looser ones on triples. The bases are jun-cc-pV(n+d)Z for H, B to F and Al to Cl, cc-pwCVnZ for the d block, and aug-cc-pwCVnZ less its highest diffuse shell for the heavier p block, with core potentials from Cu on. The d block's outer cores and the heavier p block's d shells are correlated, and other cores are frozen. On 14 small reactions of ours, the local approximation was 0.014 eV (0.6% of their mean size) from canonical CCSD(T) on average, and at most 0.04 eV (3%), and bound every complex a little too weakly.", "water": "With outer waters, a water molecule's chemical potential is the step from (H₂O)₁₂ to (H₂O)₁₃, by the means of about 16 searches of each. Without them, it's that of one molecule in the continuum, at 55.34 mol/L.", "properties": "Charges, spins and Wiberg's bond orders are of ωB97M-V's orbitals in SMD, in intrinsic atomic orbitals that are built on the free atoms' Hartree–Fock orbitals. The frontier levels are that calculation's too, where the lowest empty one is often a diffuse state, and the dipole is about the centre of mass.", "tests": "Of 464 species that were searched again with twice the starts, 13 came out over 14 kJ/mol lower with outer waters, which is 2.5 powers of ten in a constant, and 13 as much higher. The largest fall was 25 kJ/mol. Of 925 searches of outer waters on ions that had several, 1 ended over 25 kJ/mol above their middle one, or the lower of two. Such a stray is left out, but wouldn't be noticed in a complex with a ligand, which nearly always has only one. In 189 reactions with no outer waters, ωB97M-V/def2-QZVPPD was 2.9 kJ/mol from the main method on average (4.2% of their free energies' mean size). In 189 reactions with no outer waters, ωB97M-V by Psi4 was 0.9 kJ/mol from the main method on average (1.3% of their free energies' mean size).", "runs": "The runs below include those on rival forms, whose warnings needn't apply to the forms that are used."}, "results": [{"model": "with 12 outer waters", "equation": "[Cu(H₂O)₄]⁺ + I⁻ ⇌ [CuI(H₂O)₃] + H₂O", "known_error": "Against 553 binding constants that were measured, or follow from measured constants, ωB97M-V's values with 12 outer waters were 2.5 powers of ten off on average (50% of their mean size), with a mean error of +1.8. The other methods' average misses were: PBE0-D3(BJ) 3.3, r²SCAN-D4 2.9, CCSD(T) 2.5 (on 131). Between like-charged cases that differ only in the ion or the ligand, the 2741 changes were off by 67% of their measured mean size, and 92% of the 1754 of a power of ten or more had the right sign. Within one oxidation state, the 2708 changes were off by 67% of their measured mean size, and 92% of the 1736 of a power of ten or more had the right sign. The check of ωB97M-V, whose marks were 2 powers of ten, 50% and 85%, was missed. For the 270 with a ligand that we class, like this one, as binding by one donor, the mean error was +0.3, with a standard deviation of 1.9. For the 47 with this case's charges, the mean error was +0.0, with a standard deviation of 2.1. For the 5 with this ion, the mean error was −1.1, with a standard deviation of 1.3. For the 4 with this ligand, the mean error was −0.8.", "scatter": "Independent searches of one solute's outer waters scatter by about 6 kJ/mol, which here is a standard deviation of about 1.4 in the value.", "log₁₀ K of binding": {"ωB97M-V": 5.2, "PBE0-D3(BJ)": 6.0, "r²SCAN-D4": 5.9, "CCSD(T)": 6.1}, "agreement": "The 4 methods agree in sign, and span 0.9, or 17% of ωB97M-V's value. They share the structures and the model of the water, whose errors aren't in that spread."}, {"model": "with no outer waters", "equation": "[Cu(H₂O)₄]⁺ + I⁻ ⇌ [CuI(H₂O)₃] + H₂O", "known_error": "Against 553 binding constants that were measured, or follow from measured constants, ωB97M-V's values with no outer waters were 9.3 powers of ten off on average (185% of their mean size), with a mean error of +9.3. The other methods' average misses were: PBE0-D3(BJ) 10.0, r²SCAN-D4 10.1, LC-ωPBE-D3(BJ) 10.4, CCSD(T) 9.1 (on 188). Between like-charged cases that differ only in the ion or the ligand, the 2741 changes were off by 121% of their measured mean size, and 93% of the 1754 of a power of ten or more had the right sign. Within one oxidation state, the 2708 changes were off by 120% of their measured mean size, and 93% of the 1736 of a power of ten or more had the right sign. The check of ωB97M-V, whose marks were 2 powers of ten, 50% and 85%, was missed. For the 270 with a ligand that we class, like this one, as binding by one donor, the mean error was +6.9, with a standard deviation of 5.1. For the 47 with this case's charges, the mean error was +7.4, with a standard deviation of 4.2. For the 5 with this ion, the mean error was +1.9, with a standard deviation of 2.8. For the 4 with this ligand, the mean error was +4.8.", "log₁₀ K of binding": {"ωB97M-V": 9.2, "PBE0-D3(BJ)": 10.1, "r²SCAN-D4": 10.7, "LC-ωPBE-D3(BJ)": 10.1, "CCSD(T)": 10.1}, "agreement": "The 5 methods agree in sign, and span 1.5, or 16% of ωB97M-V's value. They share the structures and the model of the water, whose errors aren't in that spread.", "in_another_continuum": {"ωB97M-V in C-PCM": 7.7}}], "free_energy's_parts_kJ_per_mol": {"ωB97M-V energy in a vacuum": -425.1, "ωB97M-V SMD solvation": 375.3, "B3LYP-D4 nuclear motion, with spin and symmetry": -2.6, "total with no outer waters": -52.5, "ωB97M-V change to the model with outer waters": 22.8, "total with 12 outer waters": -29.7}, "species": [{"species": "[Cu(H₂O)₄]⁺", "spin": "singlet", "coordination_number": 4, "shape": "tetrahedral", "bonds_to_the_centre": [{"donor": "H₂O", "B3LYP-D4_lengths_Å": [2.13, 2.135, 2.158, 2.171], "ωB97M-V_bond_orders": [0.12, 0.11, 0.1, 0.1]}], "ωB97M-V_charges_e": {"Cu": 0.76, "H₂O, on average": 0.06}, "most_positive_proton": {"on": "O", "ωB97M-V_charge_e": 0.43, "B3LYP-D4_bond_length_Å": 0.97}, "ωB97M-V_levels_eV": {"highest filled": -8.526, "lowest empty": 0.333}, "ωB97M-V_dipole_D": 4.19, "ωB97M-V_SMD_solvation_energy_kJ_per_mol": -285.2, "CCSD_T1_diagnostic": 0.0129, "B3LYP-D4_zero_point_energy_kJ_per_mol": 247.7, "B3LYP-D4_symmetric_stretch_of_the_bonds_to_the_centre_cm⁻¹": 277, "symmetry_number": 12, "searched": {"relaxations by the learned potential": 264, "constitutions ranked by DFT": 9, "forms that DFT began to relax": 6}, "other_forms": [{"form": "[Cu(H₂O)₃]⁺", "spin": "singlet", "shape": "T-shaped", "donors": {"H₂O": 3}, "free_energy_above_it_with_no_outer_waters_kJ_per_mol": {"ωB97M-V": -3.2, "PBE0-D3(BJ)": -3.8, "r²SCAN-D4": -4.4, "LC-ωPBE-D3(BJ)": -6.5}}, {"form": "[Cu(H₂O)₂]⁺", "spin": "singlet", "shape": "linear", "donors": {"H₂O": 2}, "free_energy_above_it_with_no_outer_waters_kJ_per_mol": {"ωB97M-V": -0.9, "PBE0-D3(BJ)": -2.3, "r²SCAN-D4": 0.8, "LC-ωPBE-D3(BJ)": -6.2}}], "forms_compared_with_outer_waters": {"about": "Each is from its own search, and as DFT left it. Their free energies are by ωB97M-V and the learned potential's vibrations, and are unsure by about 10 kJ/mol. ", "forms": [{"form": "[Cu(H₂O)₄]⁺", "spin": "singlet", "shape": "tetrahedral", "donors": {"H₂O": 4}, "free_energy_kJ_per_mol": 0}, {"form": "[Cu(H₂O)₃]⁺", "spin": "singlet", "shape": "trigonal planar", "donors": {"H₂O": 3}, "free_energy_kJ_per_mol": 6}]}, "its_clusters_with_outer_waters": [{"hydrogen_bonds_given_to_the_outer_waters": 8, "hydrogen_bonds_taken_from_them": 4, "ωB97M-V_charge_on_them_e": 0.31, "B3LYP-D4_bonds_to_the_centre_Å": {"H₂O": [2.062, 2.175, 2.176, 2.201]}, "ωB97M-V_chemical_potential_less_that_with_no_outer_waters_kJ_per_mol": -1.8}, {"hydrogen_bonds_given_to_the_outer_waters": 8, "hydrogen_bonds_taken_from_them": 4, "ωB97M-V_charge_on_them_e": 0.32, "B3LYP-D4_bonds_to_the_centre_Å": {"H₂O": [2.064, 2.183, 2.183, 2.208]}, "ωB97M-V_chemical_potential_less_that_with_no_outer_waters_kJ_per_mol": -3.8}]}, {"species": "I⁻", "spin": "singlet", "ωB97M-V_most_negative_donor's_charge_e": -1.0, "ωB97M-V_levels_eV": {"highest filled": -8.031, "lowest empty": 1.075}, "ωB97M-V_dipole_D": 0.0, "ωB97M-V_SMD_solvation_energy_kJ_per_mol": -234.9, "CCSD_T1_diagnostic": 0.0065, "B3LYP-D4_zero_point_energy_kJ_per_mol": 0.0, "symmetry_number": 1, "its_clusters_with_outer_waters": [{"hydrogen_bonds_given_to_the_outer_waters": 0, "hydrogen_bonds_taken_from_them": 4, "ωB97M-V_charge_on_them_e": -0.2, "ωB97M-V_chemical_potential_less_that_with_no_outer_waters_kJ_per_mol": -5.4}, {"hydrogen_bonds_given_to_the_outer_waters": 0, "hydrogen_bonds_taken_from_them": 5, "ωB97M-V_charge_on_them_e": -0.24, "ωB97M-V_chemical_potential_less_that_with_no_outer_waters_kJ_per_mol": -13.8}, {"hydrogen_bonds_given_to_the_outer_waters": 0, "hydrogen_bonds_taken_from_them": 4, "ωB97M-V_charge_on_them_e": -0.22, "ωB97M-V_chemical_potential_less_that_with_no_outer_waters_kJ_per_mol": -7.8}]}, {"species": "[CuI(H₂O)₃]", "spin": "singlet", "coordination_number": 4, "shape": "distorted tetrahedral", "bonds_to_the_centre": [{"donor": "I", "B3LYP-D4_lengths_Å": [2.528], "ωB97M-V_bond_orders": [0.37]}, {"donor": "H₂O", "B3LYP-D4_lengths_Å": [2.218, 2.221, 2.229], "ωB97M-V_bond_orders": [0.08, 0.08, 0.08]}], "ωB97M-V_charges_e": {"Cu": 0.62, "I": -0.77, "H₂O, on average": 0.05}, "most_positive_proton": {"on": "O", "ωB97M-V_charge_e": 0.425, "B3LYP-D4_bond_length_Å": 0.97}, "ωB97M-V_levels_eV": {"highest filled": -8.079, "lowest empty": 0.544}, "ωB97M-V_dipole_D": 11.09, "ωB97M-V_SMD_solvation_energy_kJ_per_mol": -114.0, "CCSD_T1_diagnostic": 0.0127, "B3LYP-D4_zero_point_energy_kJ_per_mol": 186.1, "symmetry_number": 3, "searched": {"relaxations by the learned potential": 132, "constitutions ranked by DFT": 4, "forms that DFT began to relax": 6}, "other_forms": [{"form": "[CuI(H₂O)₂]", "spin": "singlet", "shape": "trigonal planar", "donors": {"I": 1, "H₂O": 2}, "free_energy_above_it_with_no_outer_waters_kJ_per_mol": {"ωB97M-V": -7.5, "PBE0-D3(BJ)": -8.8, "r²SCAN-D4": -5.1, "LC-ωPBE-D3(BJ)": -9.8}}, {"form": "[CuI(H₂O)]", "spin": "singlet", "shape": "linear", "donors": {"I": 1, "H₂O": 1}, "free_energy_above_it_with_no_outer_waters_kJ_per_mol": {"ωB97M-V": -9.9, "PBE0-D3(BJ)": -12.6, "r²SCAN-D4": -4.9, "LC-ωPBE-D3(BJ)": -14.0}}], "B3LYP-D4_harmonic_wavenumbers_cm⁻¹": "76i 33i 39 45 68 68 71 91 171 189 193 258 334 344 350 408 421 431 1571 1576 1577 3761 3762 3762 3837 3837 3838", "B3LYP-D4_atoms_Å": "Cu 0.000 0.000 0.000; I 1.363 -1.847 1.059; O -1.723 -0.320 -1.360; O -1.114 1.578 1.096; O 0.874 1.516 -1.382; H 1.831 1.396 -1.490; H -1.882 -1.262 -1.534; H -2.069 1.501 0.941; H -1.536 0.060 -2.234; H -1.018 1.505 2.059; H 0.781 2.410 -1.016", "forms_compared_with_outer_waters": {"about": "Each is from its own search, and as DFT left it. Their free energies are by ωB97M-V and the learned potential's vibrations, and are unsure by about 10 kJ/mol. ", "forms": [{"form": "[CuI(H₂O)₃]", "spin": "singlet", "shape": "tetrahedral", "donors": {"I": 1, "H₂O": 3}, "free_energy_kJ_per_mol": 0}, {"form": "[CuI(H₂O)₂]", "spin": "singlet", "shape": "trigonal planar", "donors": {"I": 1, "H₂O": 2}, "free_energy_kJ_per_mol": 7}]}, "its_clusters_with_outer_waters": [{"hydrogen_bonds_given_to_the_outer_waters": 6, "hydrogen_bonds_taken_from_them": 6, "ωB97M-V_charge_on_them_e": 0.1, "B3LYP-D4_bonds_to_the_centre_Å": {"I": [2.574], "H₂O": [2.167, 2.207, 2.228]}, "ωB97M-V_chemical_potential_less_that_with_no_outer_waters_kJ_per_mol": 1.9}], "the_first_cluster's_B3LYP-D4_atoms_Å": "Cu 0.000 0.000 0.000; I 1.542 -2.003 0.487; O -1.868 -0.251 -1.149; O -0.940 1.260 1.492; O 0.974 1.492 -1.336; H 1.648 0.982 -1.838; H -1.773 -1.032 -1.753; H -1.865 0.923 1.545; H -1.858 0.547 -1.730; H -0.510 1.112 2.378; H 1.453 2.157 -0.787; O -3.386 0.089 1.093; H -2.995 -0.096 0.204; H -4.141 0.672 0.924; O -1.395 -2.350 -2.789; H -0.720 -1.938 -3.393; H -2.127 -2.610 -3.367; O -1.372 2.033 -2.585; H -0.473 1.959 -2.180; H -1.763 2.852 -2.195; O 0.446 -1.122 -4.359; H 1.195 -0.845 -3.790; H 0.004 -0.287 -4.644; O -2.277 4.289 -1.293; H -1.740 4.183 -0.470; H -3.199 4.223 -1.001; O 0.269 -1.873 3.890; H 0.636 -2.066 3.004; H 0.877 -2.311 4.506; O 2.536 -0.375 -2.616; H 2.555 -1.003 -1.869; H 3.456 -0.301 -2.916; O 2.728 1.189 2.114; H 2.554 0.399 1.570; H 2.500 1.948 1.529; O -0.658 3.860 0.900; H -0.882 4.392 1.678; H -0.834 2.914 1.162; O 0.481 0.904 3.743; H 1.331 1.031 3.259; H 0.426 -0.068 3.890; O -0.963 1.140 -5.113; H -1.149 1.571 -4.241; H -0.450 1.792 -5.614; O 1.971 3.292 0.453; H 2.530 4.050 0.225; H 1.074 3.656 0.662"}], "run_times": ["a search by a learned potential (OrbMol-v2, with a cheap continuum), with single points by B3LYP-D4 in C-PCM water in PySCF, 2 runs (3 to 16 atoms): 18 to 95 s each on 8 vCPUs (AMD EPYC).", "relaxation of the likeliest forms by B3LYP-D4 in C-PCM water, in PySCF, 3 runs (3 to 13 atoms): 17 to 305 s each on 4 vCPUs (AMD EPYC).", "a search by a learned potential (OrbMol-v2, with a cheap continuum), with single points and forces by B3LYP-D4 in C-PCM water in PySCF, 2 runs (11 to 13 atoms): 82 to 83 s each on 8 vCPUs (AMD EPYC).", "vibrations by B3LYP-D4 in C-PCM water, in PySCF, 7 runs (3 to 13 atoms): 5 to 294 s each on 4 vCPUs (AMD EPYC, Intel Xeon).", "def2-TZVPD single points in PySCF, in four functionals in SMD water, and in ωB97M-V also in C-PCM and a vacuum, 8 runs (1 to 13 atoms): 9 to 311 s each on 4 vCPUs (AMD EPYC, Intel Xeon).", "a search of outer waters by a learned potential (OrbMol-v2, with a cheap continuum), 9 runs (37 to 49 atoms): 407 to 715 s each on 32 vCPUs (AMD EPYC, Intel Xeon).", "relaxation with outer waters by B3LYP-D4 in C-PCM water, in PySCF, 9 runs (37 to 49 atoms): 264 to 765 s each on 16 vCPUs (AMD EPYC, Intel Xeon).", "def2-TZVPD single points in PySCF, in three functionals in SMD water, 6 runs (44 to 49 atoms): 603 to 1,025 s each on 16 vCPUs (AMD EPYC).", "vibrations with outer waters by B3LYP-D4 in C-PCM water, in PySCF, 9 runs (37 to 49 atoms): 628 to 1,515 s each on 32 vCPUs (AMD EPYC).", "single point by B3LYP-D4 in C-PCM water, in PySCF (1 atoms): 11 s on 4 vCPUs (Intel Xeon).", "def2-TZVPD single points in PySCF, in three functionals in SMD water, 3 runs (37 atoms): 615 to 781 s each on 8 vCPUs (AMD EPYC)."]}